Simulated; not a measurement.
{"formula": "MnCoAs2", "space_group": "Pmc2_1", "property": "a calculation that gave no result", "of": {"calculation": "magnetocrystalline anisotropy", "settings": {"functional": "r2SCAN", "self-consistent": false}}, "method": {"name": "magnetocrystalline anisotropy, for the crystal as relaxed in r²SCAN", "program": "dft"}, "notes": ["The remaining notes are on the crystal's structure and ground state.", "r²SCAN puts the magnetic metals Cr, Fe and Co too low in energy beside many of their compounds, so one that has been made can seem unstable, most of all where that element is among its competing phases.", "r²SCAN can give a metal moments that are too large, or that the real one lacks, and can choose the wrong order."], "structure": {"cell": {"a": 3.57, "b": 6.181, "c": 5.337}, "sites": [["Mn", "2a", 0, 0.0363, 0], ["Co", "2b", 0.5, 0.4706, 0.0101], ["As", "2a", 0, 0.3471, 0.2889], ["As", "2b", 0.5, 0.1833, 0.7165]], "relaxed_in": "r²SCAN", "starting_structure": "a calculated one from the Open Quantum Materials Database"}, "ground_state": {"method": "r²SCAN", "program": "dft", "energy_above_hull_meV_per_atom": 83, "magnetic_order": "antiferromagnetic"}, "notes_on_the_results": {"notes": ["The anisotropy is not settled, since the spins' response to spin–orbit coupling comes out unstable. An unstable response may be the method's fault, or the calculated collinear order may be no minimum."]}, "run_times": {"this_calculation": ["r²SCAN single point with force-theorem magnetic anisotropy, stopped by an error, 3 runs (16 atoms, 180 k-points, spin-polarised): 2.7 to 4.4 min each on 16 vCPUs (AMD EPYC), summing to 11 min."]}}